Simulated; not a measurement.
{"series": "SiClOCH3* → CH3O* + SiCl*, on the clean faces of conductors", "what_changes": "the face", "about": "These values are gathered from the members' own records, and the series may have further members that aren't given here. A pair of members is compared in the methods that have both. The methods disagree on it if two put it in opposite orders, each by more than any stated margin, and it's otherwise too close to tell if one is within that margin. Signs are counted likewise. A percentage is null where the mean size is within the margin. Agreement between methods doesn't show that they're right.", "quantities": [{"quantity": "the reaction's energy, in eV", "methods_and_checks": ["Plane-wave PAW DFT. rev-vdW-DF2 made the structures and vibrations, from starts that learned potentials proposed, and r²SCAN+rVV10, optB88-vdW and RPBE are single points on those structures. optB88-vdW is close kin to rev-vdW-DF2, so their agreement shows little, and RPBE has no dispersion, so it binds large fragments too weakly. A star marks what is adsorbed. Each fragment is alone in its cell on a clean face, where a film that grows is crowded and rough. Energies are electronic, with no zero-point energy unless they say so. Against 9 binding energies of H, O and small molecules on Ru, Rh and Ir, derived from measurements, the mean absolute error was 0.33 eV (29% of the mean size) in rev-vdW-DF2, 0.49 (43%) in r²SCAN+rVV10, 0.33 (29%) in optB88-vdW and 0.29 (25%) in RPBE. In rev-vdW-DF2, all of them were too strong. RPBE's error is mostly that of NH₃ and two alkanes, which it binds too weakly or not at all. In rev-vdW-DF2, 7 differences between them of over 0.2 eV (0.61 on average) were 25% off, and 100% had the right sign. So rev-vdW-DF2 missed our pass mark (0.2 eV and 25%, with differences under 50% off and 85% right in sign). Trends between faces are barely tested. No measured case had a halogen, a precursor or a large ligand, or was on Mo or a compound."], "members": [{"member": "HfSi(210)", "rev-vdW-DF2": -0.01, "r²SCAN+rVV10": 0.07, "optB88-vdW": -0.05, "RPBE": -0.25}, {"member": "NbSi₂(10-12)", "rev-vdW-DF2": -0.59, "r²SCAN+rVV10": -0.66, "optB88-vdW": -0.52, "RPBE": -0.61}, {"member": "TaSi₂(10-12)", "rev-vdW-DF2": -0.47, "r²SCAN+rVV10": -0.56, "optB88-vdW": -0.46, "RPBE": -0.52}, {"member": "ZrSi₂(021)", "rev-vdW-DF2": -0.76, "r²SCAN+rVV10": -0.75, "optB88-vdW": -0.67, "RPBE": -0.63}], "agreement": {"margin": 0.05, "all methods but RPBE": {"on_each_member's_sign": {"agree": 3, "disagree": 0, "too_close_to_tell": 1}, "on_each_pair's_order": {"agree": 6, "disagree": 0}}, "all methods": {"on_each_member's_sign": {"agree": 3, "disagree": 1}, "on_each_pair's_order": {"agree": 5, "disagree": 0, "too_close_to_tell": 1}}, "r²SCAN+rVV10 against rev-vdW-DF2": {"on_each_member's_sign": {"agree": 3, "disagree": 0, "too_close_to_tell": 1}, "on_each_pair's_order": {"agree": 6, "disagree": 0}, "mean_difference": -0.0175, "mean_absolute_difference_as_percent_of_the_mean_size": 13.7, "mean_absolute_difference_in_changes_between_members_as_percent_of_their_mean_size": 24.9}, "optB88-vdW against rev-vdW-DF2": {"on_each_member's_sign": {"agree": 3, "disagree": 0, "too_close_to_tell": 1}, "on_each_pair's_order": {"agree": 6, "disagree": 0}, "mean_difference": 0.0325, "mean_absolute_difference_as_percent_of_the_mean_size": 11.5, "mean_absolute_difference_in_changes_between_members_as_percent_of_their_mean_size": 19.0}, "RPBE against rev-vdW-DF2": {"on_each_member's_sign": {"agree": 3, "disagree": 0, "too_close_to_tell": 1}, "on_each_pair's_order": {"agree": 5, "disagree": 0, "too_close_to_tell": 1}, "mean_difference": -0.045, "mean_absolute_difference_as_percent_of_the_mean_size": 24.0, "mean_absolute_difference_in_changes_between_members_as_percent_of_their_mean_size": 48.1}}}, {"quantity": "the barrier, as the rise from the reactants to the highest of them, the top and the products, in eV", "methods_and_checks": ["Plane-wave PAW DFT. rev-vdW-DF2 made the structures and vibrations, from starts that learned potentials proposed, and r²SCAN+rVV10, optB88-vdW and RPBE are single points on those structures. optB88-vdW is close kin to rev-vdW-DF2, so their agreement shows little, and RPBE has no dispersion, so it binds large fragments too weakly. A star marks what is adsorbed. Each fragment is alone in its cell on a clean face, where a film that grows is crowded and rough. Energies are electronic, with no zero-point energy unless they say so. Against 15 barriers of small molecules on Ru, Rh, Ir and NiAl, derived from measurements (three are those of functionals that match molecular beams, one of them RPBE), the mean absolute error was 0.41 eV (46% of the mean size) in rev-vdW-DF2, 0.50 (55%) in r²SCAN+rVV10, 0.35 (39%) in optB88-vdW and 0.16 (18%) in RPBE. On average rev-vdW-DF2 put the 7 from the gas 0.56 eV (77%) too low, the 5 splittings on the surface 0.29 eV (31%) too low and the 3 recombinations 0.28 eV (22%) too high. In rev-vdW-DF2, 29 differences between them of over 0.2 eV (0.87 on average) were 58% off, and 86% had the right sign. So rev-vdW-DF2 missed our pass mark (0.2 eV and 25%, with differences under 50% off and 85% right in sign). RPBE met it. Trends between faces are barely tested. No measured case had a halogen, a precursor or a large ligand, or was on Mo or a silicide."], "members": [{"member": "HfSi(210)", "rev-vdW-DF2": 0.56, "r²SCAN+rVV10": 0.55, "optB88-vdW": 0.54, "RPBE": 0.28}, {"member": "NbSi₂(10-12)", "rev-vdW-DF2": 0.12, "r²SCAN+rVV10": 0.17, "optB88-vdW": 0.19, "RPBE": 0.2}, {"member": "TaSi₂(10-12)", "rev-vdW-DF2": 0.07, "r²SCAN+rVV10": 0.07, "optB88-vdW": 0.05, "RPBE": 0.01}, {"member": "ZrSi₂(021)", "rev-vdW-DF2": 0.54, "r²SCAN+rVV10": 0.76, "optB88-vdW": 0.57, "RPBE": 0.87}], "agreement": {"margin": 0.05, "all methods but RPBE": {"on_each_member's_sign": {"agree": 3, "disagree": 0, "too_close_to_tell": 1}, "on_each_pair's_order": {"agree": 4, "disagree": 0, "too_close_to_tell": 2}}, "all methods": {"on_each_member's_sign": {"agree": 3, "disagree": 0, "too_close_to_tell": 1}, "on_each_pair's_order": {"agree": 4, "disagree": 0, "too_close_to_tell": 2}}, "r²SCAN+rVV10 against rev-vdW-DF2": {"on_each_member's_sign": {"agree": 4, "disagree": 0}, "on_each_pair's_order": {"agree": 4, "disagree": 0, "too_close_to_tell": 2}, "mean_difference": 0.065, "mean_absolute_difference_as_percent_of_the_mean_size": 21.7, "mean_absolute_difference_in_changes_between_members_as_percent_of_their_mean_size": 39.2}, "optB88-vdW against rev-vdW-DF2": {"on_each_member's_sign": {"agree": 3, "disagree": 0, "too_close_to_tell": 1}, "on_each_pair's_order": {"agree": 4, "disagree": 0, "too_close_to_tell": 2}, "mean_difference": 0.015, "mean_absolute_difference_as_percent_of_the_mean_size": 10.9, "mean_absolute_difference_in_changes_between_members_as_percent_of_their_mean_size": 16.9}, "RPBE against rev-vdW-DF2": {"on_each_member's_sign": {"agree": 3, "disagree": 0, "too_close_to_tell": 1}, "on_each_pair's_order": {"agree": 4, "disagree": 0, "too_close_to_tell": 2}, "mean_difference": 0.0175, "mean_absolute_difference_as_percent_of_the_mean_size": 58.1, "mean_absolute_difference_in_changes_between_members_as_percent_of_their_mean_size": 104.2}}}]}